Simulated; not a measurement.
{"material": "amorphous TiO₂", "defect": "interstitial N", "method": "These results are calculated by density functional theory, in the hybrid HSE06 unless a key names another functional. The film is modelled by 6 periodic cells, with no surface, which were chosen from 8 for a low energy and a wide gap. First the learned potential PET-MAD-S 1.6 quenched them from the melt at about 50 K/ps, with springs to keep hot anions from pairing. r²SCAN then aged each by keeping whichever of over 100 local disturbances lowered it, and r²SCAN+rVV10 relaxed it to zero stress. Plain r²SCAN then relaxed its atoms once more. Each site is a random hollow of a cell. The film only relaxes about the defect, and isn't melted or annealed with it, so an impurity that was there during growth may be bonded otherwise. The search can move the defect by a bond or more, and to another place at each charge. Our plane-wave PAW DFT code relaxed each charge at fixed volume and spin, first in r²SCAN (500 eV) from distorted starts and from the neighbouring charges' structures, and then in HSE06 (450 eV) from the best of those, at Γ. Spin–orbit coupling and zero-point motion are left out. Charged cells have Kumagai and Oba's correction, and vertical levels that of Gake et al., both in our own code, with the film's dielectric constants from perturbation theory in r²SCAN, at Γ in one to three of its cells.", "known_error": "In our tests, mostly on vacancies, H and main-group guests in oxides and nitrides, a site's thermodynamic level in HSE06 moved by 0.05 eV in VASP at the same structures (root mean square), by 0.2 in a cell four times as large, and by 0.2 with 60% more starts, which moved a mean of six sites by 0.1. Most hardly moved, and a few by 1 eV or more. Those starts moved HSE06's vertical levels by 0.4 eV, and formation energies in both HSE06 and r²SCAN by 0.2, apart from two sites in Si₃N₄. Where we compared them, HSE06's gaps of such cells lay from about 1.5 eV under measured ones (SiO₂ and AlN) to about 1 over (Nb₂O₅), so whether a level near an edge is in a real film's gap isn't settled.", "check_against_measurements": "In HSE06, eleven vertical levels in amorphous oxides were 0.9 eV from measured absorption, photoemission and detrapping energies (root mean square), which misses our bar of 0.6, though an absorption also has the attraction that these leave out. The error in a change was 1.2 eV, against 2.1 for predicting none. HSE06's thermodynamic levels in two silicate glasses failed against redox potentials in melts: under 80% of pairs were in order, and changes were worse than predicting none. A melt compensates each charge and these cells don't, and the errors follow the defect's charge, by about 1 eV for each unit.", "definitions": "A level is the Fermi level at which two relaxed charges are equal in energy, whatever barrier lies between them. A vertical level keeps the atoms of its first charge, and has no attraction between electron and hole. Each method's edges are its own highest filled and lowest empty levels of the same cell with nothing added. They can be tail states, and they and the film's own traps can lie on the miscoordinated atoms that a fast quench leaves. U is the level at which a charge gains an electron less that at which it loses one. It is given only at sites where every carrier is on or beside the defect, so its mean needn't be the difference of the mean levels. A carrier counts as spread if under about half of it lies in a sphere of 15 atoms' volume. So small a cell can't hold a shallow, hydrogen-like state. A state with no unpaired electron is spin-restricted. Each method has its own state of each charge, which is the lowest that it found, except that one with a spread carrier has to be 0.7 eV lower to count, and one with a carrier trapped elsewhere 0.5 eV. Charges that weren't tried can be lower, as the film itself can trap further carriers. A bond is any contact within 0.45 Å of the covalent radii's sum that no third atom bridges at over 80°. Formation energies have the Fermi level at the method's own valence edge, and exchange atoms with N₂ molecules. They leave out what the glass itself gained, where undoing the defect shows a gain. An atom's spin or share is that in its Voronoi cell.", "charges_tried": ["+1", "0", "−1", "−2", "−3"], "site": "4 of 6", "place_angstrom": [6.7, 9.59, 7.7], "the_host_cells_atoms_by_number_of_bonds_in_r2scan": {"O": {"2": 16, "3": 46, "4": 10}, "Ti": {"4": 2, "5": 7, "6": 22, "7": 5}}, "structure_before_relaxing_made_from_the_r2scan_host": {"lattice_angstrom": [[10.589, 0.21, 0.247], [0.209, 10.843, 0.093], [0.248, 0.098, 10.787]], "positions_angstrom": {"O1": [4.36, 4.48, 0.69], "O2": [4.4, 3.55, 3.91], "O3": [6.6, 5.68, 9.8], "O4": [8.26, 1.69, 6.59], "O5": [0.23, 1.23, 9.55], "O6": [7.53, 3.65, 0.26], "O7": [5.27, 7.75, 9.95], "O8": [6.3, 8.4, 4.4], "O9": [2.71, 1.0, 9.96], "O10": [9.65, 1.86, 1.42], "O11": [5.15, 6.38, 3.42], "O12": [9.17, 4.1, 5.79], "O13": [9.73, 1.47, 4.36], "O14": [2.16, 7.64, 7.29], "O15": [6.7, 1.44, 4.33], "O16": [5.92, 8.26, 1.43], "O17": [1.65, 4.91, 0.65], "O18": [1.21, 3.0, 5.16], "O19": [9.97, 8.36, 7.82], "O20": [5.02, 11.01, 8.32], "O21": [1.53, 2.36, 2.55], "O22": [9.52, 4.67, 0.93], "O23": [6.15, 6.33, 6.13], "O24": [5.36, 10.74, 5.59], "O25": [3.48, 8.51, 4.7], "O26": [8.58, 3.46, 3.26], "O27": [1.55, 10.95, 1.4], "O28": [8.72, 2.81, 9.04], "O29": [8.7, 8.13, 2.75], "O30": [2.65, 4.91, 3.05], "O31": [4.94, 8.17, 7.07], "O32": [1.84, 6.01, 9.26], "O33": [10.25, 10.26, 3.14], "O34": [4.23, 5.68, 8.46], "O35": [10.91, 2.48, 7.53], "O36": [5.1, 2.55, 6.89], "O37": [10.17, 9.68, 0.49], "O38": [9.34, 7.13, 9.93], "O39": [0.26, 6.91, 0.8], "O40": [6.67, 3.71, 5.25], "O41": [6.74, 1.2, 0.63], "O42": [2.88, 9.31, 10.65], "O43": [2.73, 1.71, 7.47], "O44": [11.11, 8.79, 5.41], "O45": [5.82, 2.89, 9.52], "O46": [7.45, 5.16, 7.65], "O47": [3.3, 1.69, 4.91], "O48": [8.9, 10.67, 8.82], "O49": [8.42, 9.99, 5.31], "O50": [7.3, 6.3, 1.31], "O51": [4.2, 1.84, 1.37], "O52": [4.95, 10.31, 0.23], "O53": [2.67, 10.22, 6.71], "O54": [0.58, 3.67, 9.79], "O55": [10.02, 5.3, 8.28], "O56": [1.89, 4.13, 7.5], "O57": [6.98, 10.3, 2.7], "O58": [10.8, 6.26, 3.55], "O59": [3.26, 3.32, 9.47], "O60": [7.68, 5.84, 3.73], "O61": [0.97, 5.72, 5.89], "O62": [1.43, 8.18, 2.59], "O63": [10.82, 11.07, 6.74], "O64": [1.62, 10.93, 4.31], "O65": [6.15, 3.85, 2.23], "O66": [8.93, 6.74, 6.02], "O67": [0.88, 9.55, 8.85], "O68": [3.35, 6.85, 1.35], "O69": [7.35, 7.69, 8.48], "O70": [3.64, 5.91, 5.79], "O71": [7.95, 9.17, 10.67], "O72": [3.68, 9.83, 2.31], "Ti73": [6.67, 10.25, 0.93], "Ti74": [4.72, 7.19, 5.14], "Ti75": [4.5, 4.93, 2.55], "Ti76": [3.33, 4.97, 10.17], "Ti77": [9.33, 1.34, 7.91], "Ti78": [10.54, 7.0, 5.12], "Ti79": [0.19, 1.1, 2.45], "Ti80": [3.29, 0.39, 0.86], "Ti81": [7.06, 7.41, 10.6], "Ti82": [7.59, 5.26, 5.56], "Ti83": [10.26, 8.7, 2.05], "Ti84": [9.67, 3.01, 10.75], "Ti85": [5.87, 6.61, 8.03], "Ti86": [2.47, 3.14, 3.86], "Ti87": [4.48, 9.92, 6.96], "Ti88": [1.69, 1.22, 5.97], "Ti89": [2.62, 5.83, 7.33], "Ti90": [1.63, 6.22, 1.99], "Ti91": [8.24, 2.57, 4.84], "Ti92": [4.11, 8.37, 0.59], "Ti93": [1.15, 9.03, 7.07], "Ti94": [7.24, 4.03, 9.18], "Ti95": [2.43, 9.41, 3.56], "Ti96": [5.74, 2.72, 0.76], "Ti97": [8.95, 6.79, 8.0], "Ti98": [1.48, 10.5, 10.35], "Ti99": [6.82, 10.24, 4.49], "Ti100": [10.8, 4.31, 6.84], "Ti101": [9.6, 9.2, 9.55], "Ti102": [10.9, 5.87, 10.48], "Ti103": [1.59, 2.42, 8.87], "Ti104": [5.2, 2.29, 5.07], "Ti105": [4.44, 1.93, 8.4], "Ti106": [7.01, 7.44, 2.92], "Ti107": [10.11, 10.49, 5.02], "Ti108": [7.96, 4.62, 2.05], "N109": [6.7, 9.59, 7.7]}}, "gap_in_hse06_ev": 4.23, "gap_in_r2scan_ev": 2.96, "levels": [{"charges": "+1/0", "above_valence_edge_in_hse06_ev": 2.43, "below_conduction_edge_in_hse06_ev": 1.81, "above_valence_edge_in_r2scan_ev": 1.59}, {"charges": "0/−1", "above_valence_edge_in_hse06_ev": 3.22, "below_conduction_edge_in_hse06_ev": 1.01, "above_valence_edge_in_r2scan_ev": 2.38}, {"charges": "−1/−2", "above_valence_edge_in_hse06_ev": 4.01, "below_conduction_edge_in_hse06_ev": 0.22, "above_valence_edge_in_r2scan_ev": 2.96, "notes_on_hse06": ["Here neither charge is the lowest anywhere in the gap."]}, {"charges": "−2/−3", "above_valence_edge_in_hse06_ev": 2.16, "below_conduction_edge_in_hse06_ev": 2.07, "above_valence_edge_in_r2scan_ev": 1.44}, {"charges": "−1/−3", "above_valence_edge_in_hse06_ev": 3.09, "below_conduction_edge_in_hse06_ev": 1.15, "above_valence_edge_in_r2scan_ev": 2.2}, {"charges": "0/−3", "above_valence_edge_in_hse06_ev": 3.13, "below_conduction_edge_in_hse06_ev": 1.1, "above_valence_edge_in_r2scan_ev": 2.26}], "vertical_levels": [{"from_charge": "+1", "to_charge": "0", "above_valence_edge_in_hse06_ev": 3.68, "below_conduction_edge_in_hse06_ev": 0.56}, {"from_charge": "0", "to_charge": "+1", "above_valence_edge_in_hse06_ev": 1.09, "below_conduction_edge_in_hse06_ev": 3.14}, {"from_charge": "0", "to_charge": "−1", "above_valence_edge_in_hse06_ev": 4.34, "below_conduction_edge_in_hse06_ev": -0.1, "notes_on_hse06": ["Here it lies within the conduction band."]}, {"from_charge": "−1", "to_charge": "0", "above_valence_edge_in_hse06_ev": 2.01, "below_conduction_edge_in_hse06_ev": 2.23}, {"from_charge": "−2", "to_charge": "−1", "above_valence_edge_in_hse06_ev": 0.72, "below_conduction_edge_in_hse06_ev": 3.51}, {"from_charge": "−2", "to_charge": "−3", "above_valence_edge_in_hse06_ev": 3.45, "below_conduction_edge_in_hse06_ev": 0.78}, {"from_charge": "−3", "to_charge": "−2", "above_valence_edge_in_hse06_ev": 1.01, "below_conduction_edge_in_hse06_ev": 3.22}], "u_by_charge_in_hse06_ev": {"0": 0.79, "−1": 0.79, "−2": -1.85}, "states_in_hse06": [{"charge": "+1", "unpaired_electrons": 0, "carriers": "on or beside the defect", "lowest_of_the_charges_tried_at_fermi_levels": "below 2.43 eV", "formation_energy_in_hse06_ev": 0.67, "formation_energy_in_r2scan_ev": 1.35, "correction_included_in_hse06_ev": 0.14, "bonds_of_the_added_N": "O at 1.19, Ti at 2.01, Ti at 2.24 Å", "new_bonds_between_anions": ["O20–N109 at 1.19 Å"], "other_minima": [{"uncorrected_energy_over_this_in_hse06_ev": 0.22, "unpaired_electrons": 2}, {"uncorrected_energy_over_this_in_hse06_ev": 0.31, "unpaired_electrons": 2}], "unpaired_electrons_tried_in_either_method": [0, 2], "starts": {"HSE06": 3, "r²SCAN": 22}, "largest_force_ev_per_angstrom": 0.025, "relaxed_positions_of_atoms_that_moved_over_0.15_angstrom": {"O9": [2.89, 0.88, 9.88], "O20": [5.83, 11.12, 8.74], "O24": [5.35, 10.53, 5.68], "O25": [3.6, 8.56, 4.85], "O26": [8.45, 3.38, 3.23], "O31": [4.95, 7.98, 7.09], "O55": [9.92, 5.23, 8.15], "O68": [3.37, 6.89, 1.52], "Ti74": [4.78, 7.0, 5.11], "Ti87": [4.18, 9.47, 6.49], "N109": [4.87, 10.87, 8.09]}}, {"charge": "0", "unpaired_electrons": 1, "carriers": "on or beside the defect", "lowest_of_the_charges_tried_at_fermi_levels": "above 2.43 eV and below 3.13 eV", "formation_energy_in_hse06_ev": 3.1, "formation_energy_in_r2scan_ev": 2.95, "bonds_of_the_added_N": "O at 1.27, Ti at 1.95, Ti at 2.02 Å", "new_bonds_between_anions": ["O20–N109 at 1.27 Å"], "atoms_with_most_spin": [{"atom": "N109", "spin": 0.56}, {"atom": "O20", "spin": 0.35, "from_the_added_atom_angstrom": 1.3, "bonds": "N at 1.27, Ti at 1.96 Å"}], "unpaired_electrons_tried_in_either_method": [1, 3], "starts": {"HSE06": 1, "r²SCAN": 26}, "largest_force_ev_per_angstrom": 0.043, "relaxed_positions_of_atoms_that_moved_over_0.15_angstrom": {"O20": [5.92, 11.26, 8.68], "O25": [3.61, 8.61, 4.85], "O68": [3.34, 6.93, 1.48], "Ti87": [4.3, 9.66, 6.59], "N109": [4.86, 10.83, 8.14]}}, {"charge": "−1", "unpaired_electrons": 0, "carriers": "on or beside the defect", "formation_energy_in_hse06_ev": 6.32, "formation_energy_in_r2scan_ev": 5.33, "correction_included_in_hse06_ev": -0.04, "bonds_of_the_added_N": "O at 1.32, Ti at 1.79, Ti at 1.97 Å", "new_bonds_between_anions": ["O20–N109 at 1.32 Å"], "other_minima": [{"uncorrected_energy_over_this_in_hse06_ev": 0.36, "unpaired_electrons": 0}], "unpaired_electrons_tried_in_either_method": [0, 2], "starts": {"HSE06": 2, "r²SCAN": 29}, "largest_force_ev_per_angstrom": 0.024, "relaxed_positions_of_atoms_that_moved_over_0.15_angstrom": {"O20": [5.94, 11.38, 8.83], "O24": [5.34, 10.8, 5.44], "Ti87": [4.37, 9.8, 6.77], "Ti104": [5.16, 2.13, 5.1], "N109": [4.99, 10.77, 8.14]}}, {"charge": "−2", "unpaired_electrons": 1, "carriers": "on or beside the defect", "formation_energy_in_hse06_ev": 10.33, "formation_energy_in_r2scan_ev": 8.29, "correction_included_in_hse06_ev": -0.02, "bonds_of_the_added_N": "Ti at 1.88, Ti at 1.91 Å", "atoms_with_most_spin": [{"atom": "N109", "spin": 0.87}], "unpaired_electrons_tried_in_either_method": [1], "starts": {"HSE06": 1, "r²SCAN": 25}, "largest_force_ev_per_angstrom": 0.044, "relaxed_positions_of_atoms_that_moved_over_0.15_angstrom": {"O1": [4.22, 4.43, 0.75], "O2": [4.45, 3.69, 4.16], "O5": [0.1, 1.33, 9.5], "O7": [5.17, 7.8, 10.13], "O9": [2.51, 0.88, 9.34], "O10": [9.82, 1.97, 1.44], "O12": [9.21, 4.09, 5.64], "O15": [6.72, 1.4, 4.47], "O18": [1.29, 2.95, 5.0], "O19": [9.84, 8.47, 7.76], "O20": [4.51, 12.64, 10.84], "O21": [1.98, 2.04, 2.47], "O24": [5.45, 10.56, 5.72], "O26": [8.46, 3.4, 3.18], "O27": [1.63, 11.14, 1.09], "O30": [2.66, 4.75, 3.02], "O33": [10.59, 10.24, 3.08], "O36": [5.16, 2.34, 7.01], "O38": [9.52, 7.08, 9.8], "O41": [6.66, 1.1, 0.51], "O42": [2.78, 9.16, 10.56], "O43": [2.73, 1.91, 7.31], "O45": [5.8, 3.03, 9.4], "O51": [4.62, 1.65, 2.26], "O52": [4.81, 10.24, 0.63], "O54": [0.44, 3.75, 9.65], "O55": [10.07, 5.37, 7.94], "O56": [1.89, 4.27, 7.33], "O58": [10.66, 5.85, 3.44], "O59": [3.04, 3.38, 9.41], "O61": [0.98, 5.82, 5.6], "O62": [1.17, 7.8, 3.0], "O68": [3.18, 6.89, 1.47], "O72": [3.26, 9.67, 2.38], "Ti78": [10.54, 7.0, 4.79], "Ti79": [0.34, 1.05, 2.34], "Ti80": [3.42, 0.72, 1.37], "Ti81": [6.88, 7.43, 10.64], "Ti86": [2.67, 3.0, 3.86], "Ti90": [1.55, 6.01, 2.06], "Ti92": [3.9, 8.43, 0.75], "Ti95": [2.24, 9.24, 3.78], "Ti96": [5.59, 2.54, 0.75], "Ti98": [1.61, 10.52, 10.2], "Ti100": [10.88, 4.42, 6.6], "Ti103": [1.47, 2.45, 8.71], "Ti104": [5.26, 2.32, 5.25], "Ti105": [4.28, 1.85, 8.63], "N109": [4.99, 10.9, 8.41]}}, {"charge": "−3", "unpaired_electrons": 0, "lowest_of_the_charges_tried_at_fermi_levels": "above 3.13 eV", "formation_energy_in_hse06_ev": 12.49, "formation_energy_in_r2scan_ev": 9.73, "correction_included_in_hse06_ev": 0.06, "bonds_of_the_added_N": "Ti at 1.75, Ti at 1.79 Å", "unpaired_electrons_tried_in_either_method": [0, 2], "starts": {"HSE06": 1, "r²SCAN": 17}, "largest_force_ev_per_angstrom": 0.031, "relaxed_positions_of_atoms_that_moved_over_0.15_angstrom": {"O1": [4.23, 4.4, 0.79], "O2": [4.43, 3.64, 4.15], "O5": [0.07, 1.34, 9.49], "O7": [5.17, 7.81, 10.1], "O9": [2.47, 0.93, 9.38], "O10": [9.8, 1.97, 1.43], "O18": [1.26, 2.97, 5.01], "O19": [9.84, 8.47, 7.76], "O20": [4.51, 12.63, 10.84], "O21": [1.95, 2.06, 2.47], "O27": [1.61, 11.13, 1.12], "O33": [10.55, 10.23, 3.08], "O36": [5.14, 2.38, 6.92], "O38": [9.51, 7.08, 9.8], "O41": [6.66, 1.1, 0.5], "O42": [2.76, 9.19, 10.54], "O43": [2.74, 1.87, 7.32], "O45": [5.81, 2.99, 9.38], "O51": [4.62, 1.63, 2.27], "O52": [4.81, 10.24, 0.63], "O54": [0.43, 3.76, 9.65], "O55": [10.07, 5.38, 7.96], "O56": [1.89, 4.25, 7.34], "O58": [10.66, 5.86, 3.45], "O59": [3.02, 3.43, 9.45], "O61": [0.98, 5.81, 5.61], "O62": [1.15, 7.81, 2.98], "O67": [0.74, 9.6, 8.8], "O68": [3.14, 6.92, 1.42], "O72": [3.26, 9.67, 2.36], "Ti75": [4.56, 4.84, 2.67], "Ti78": [10.54, 7.0, 4.81], "Ti79": [0.32, 1.05, 2.34], "Ti80": [3.42, 0.72, 1.36], "Ti81": [6.87, 7.42, 10.63], "Ti86": [2.63, 3.02, 3.86], "Ti90": [1.55, 6.02, 2.05], "Ti92": [3.89, 8.44, 0.72], "Ti95": [2.22, 9.24, 3.76], "Ti96": [5.59, 2.53, 0.75], "Ti98": [1.57, 10.54, 10.21], "Ti100": [10.87, 4.41, 6.61], "Ti103": [1.49, 2.47, 8.72], "Ti104": [5.23, 2.19, 5.23], "Ti105": [4.32, 1.68, 8.63], "N109": [5.02, 10.87, 8.41]}}]}